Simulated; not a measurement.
{"formula": "SrInMoF6", "space_group": "P-31c", "property": "infrared spectrum", "method": {"name": "r²SCAN+U (U = 2.7 eV on Mo), from the harmonic vibrations at Γ and the Born charges, with those charges from Berry phases, and with the electronic permittivity in HSE06", "program": "dft", "known_error": "In our tests of r²SCAN on 200 measured infrared and Raman lines of 41 crystals, half of the frequencies were within 1.6% and nine in ten within 7%, soft ones worst, but no intensity was compared with a measurement; none of those tests was on a magnet."}, "notes": ["In our tests HSE06's electronic permittivity was 5% below the measured one in MnO, and 7 to 25% below PBEsol+U's in four oxides.", "By symmetry, the optical modes are 3A1g + 8Eg, seen in Raman spectra alone; 5A2u + 9Eu, seen in infrared spectra alone; and 4A1u + 5A2g, seen in neither.", "Only a few kinds of bond are examined in naming a mode's motion, so it may also stretch others.", "The lines are at their harmonic, transverse frequencies, and a negative one is imaginary. Stability away from Γ wasn't calculated. Intensities are areas, averaged over directions and for a mole of the formula as it's written. A relative one has the largest as 100, and is null where symmetry forbids the line. Brackets give the direction of the field that is absorbed. Only the main shares of the kinetic energy are given.", "The remaining notes are on the crystal's structure and ground state.", "The gap in r²SCAN+U may be too narrow, but a U on Mo or W can also open a gap in a crystal that is really a metal.", "r²SCAN+U can choose the wrong magnetic order, or give one to a crystal that really has none."], "caution": "The crystal's structure or ground state is in some doubt; see the notes after the results.", "values": {"infrared_active_lines": 14, "strongest_line_cm-1": null, "as_calculated_for_the_unstable_structure": {"strongest_line_cm-1": 414, "its_intensity_km_per_mol": 1129, "total_intensity_km_per_mol": 2500, "highest_polar_longitudinal_frequency_cm-1": 504, "lines": [{"frequency_cm-1": -27, "symmetry": "A2u (∥ c)", "relative_intensity": 1, "raman_active": false, "kinetic_energy": "F 64%"}, {"frequency_cm-1": 38, "symmetry": "A2g", "relative_intensity": null, "raman_active": false, "kinetic_energy": "Sr 62%, F 28%"}, {"frequency_cm-1": 44, "symmetry": "Eg", "relative_intensity": null, "raman_active": true, "kinetic_energy": "F 37%, Mo 32%, Sr 31%", "motion": "shifts MoF₆ groups"}, {"frequency_cm-1": 53, "symmetry": "Eu (⊥ c)", "relative_intensity": 0, "raman_active": false, "kinetic_energy": "In 99%"}, {"frequency_cm-1": 64, "symmetry": "Eu (⊥ c)", "relative_intensity": 14, "raman_active": false, "kinetic_energy": "In 70%, F 17%"}, {"frequency_cm-1": 67, "symmetry": "A2g", "relative_intensity": null, "raman_active": false, "kinetic_energy": "Mo 40%, F 40%, Sr 20%"}, {"frequency_cm-1": 69, "symmetry": "A2u (∥ c)", "relative_intensity": 2, "raman_active": false, "kinetic_energy": "In 58%, Sr 30%"}, {"frequency_cm-1": 70, "symmetry": "A1u", "relative_intensity": null, "raman_active": false, "kinetic_energy": "In 99%"}, {"frequency_cm-1": 81, "symmetry": "Eu (⊥ c)", "relative_intensity": 0, "raman_active": false, "kinetic_energy": "F 98%", "motion": "turns MoF₆ groups"}, {"frequency_cm-1": 112, "symmetry": "Eg", "relative_intensity": null, "raman_active": true, "kinetic_energy": "F 94%", "motion": "turns MoF₆ groups"}, {"frequency_cm-1": 113, "symmetry": "A2u (∥ c)", "relative_intensity": 7, "raman_active": false, "kinetic_energy": "F 47%, Mo 26%, Sr 26%"}, {"frequency_cm-1": 128, "symmetry": "A1u", "relative_intensity": null, "raman_active": false, "kinetic_energy": "F 100%", "motion": "bends MoF₆ groups"}, {"frequency_cm-1": 138, "symmetry": "Eu (⊥ c)", "relative_intensity": 12, "raman_active": false, "kinetic_energy": "F 65%, Sr 32%", "motion": "bends MoF₆ groups"}, {"frequency_cm-1": 158, "symmetry": "A2g", "relative_intensity": null, "raman_active": false, "kinetic_energy": "F 77%, Mo 22%", "motion": "turns MoF₆ groups"}, {"frequency_cm-1": 160, "symmetry": "Eg", "relative_intensity": null, "raman_active": true, "kinetic_energy": "F 63%, Sr 33%"}, {"frequency_cm-1": 175, "symmetry": "A1g", "relative_intensity": null, "raman_active": true, "kinetic_energy": "F 100%", "motion": "bends MoF₆ groups"}, {"frequency_cm-1": 187, "symmetry": "Eu (⊥ c)", "relative_intensity": 6, "raman_active": false, "kinetic_energy": "F 52%, Sr 27%, Mo 22%"}, {"frequency_cm-1": 197, "symmetry": "Eg", "relative_intensity": null, "raman_active": true, "kinetic_energy": "F 60%, Mo 20%, Sr 20%", "motion": "bends MoF₆ groups"}, {"frequency_cm-1": 219, "symmetry": "Eu (⊥ c)", "relative_intensity": 8, "raman_active": false, "kinetic_energy": "F 94%", "motion": "bends MoF₆ groups"}, {"frequency_cm-1": 234, "symmetry": "Eg", "relative_intensity": null, "raman_active": true, "kinetic_energy": "F 97%", "motion": "bends MoF₆ groups"}, {"frequency_cm-1": 241, "symmetry": "A2u (∥ c)", "relative_intensity": 8, "raman_active": false, "kinetic_energy": "F 83%", "motion": "bends MoF₆ groups"}, {"frequency_cm-1": 253, "symmetry": "A2g", "relative_intensity": null, "raman_active": false, "kinetic_energy": "F 84%, Sr 15%"}, {"frequency_cm-1": 270, "symmetry": "Eu (⊥ c)", "relative_intensity": 17, "raman_active": false, "kinetic_energy": "F 85%", "motion": "bends MoF₆ groups"}, {"frequency_cm-1": 281, "symmetry": "Eg", "relative_intensity": null, "raman_active": true, "kinetic_energy": "F 86%", "motion": "bends MoF₆ groups"}, {"frequency_cm-1": 309, "symmetry": "A1g", "relative_intensity": null, "raman_active": true, "kinetic_energy": "F 100%", "motion": "bends MoF₆ groups"}, {"frequency_cm-1": 312, "symmetry": "A1u", "relative_intensity": null, "raman_active": false, "kinetic_energy": "F 100%", "motion": "bends MoF₆ groups"}, {"frequency_cm-1": 393, "symmetry": "Eu (⊥ c)", "relative_intensity": 4, "raman_active": false, "kinetic_energy": "F 100%", "motion": "stretches Mo–F antisymmetrically"}, {"frequency_cm-1": 399, "symmetry": "A2u (∥ c)", "relative_intensity": 43, "raman_active": false, "kinetic_energy": "F 67%, Mo 33%", "motion": "stretches Mo–F antisymmetrically"}, {"frequency_cm-1": 405, "symmetry": "Eg", "relative_intensity": null, "raman_active": true, "kinetic_energy": "F 100%", "motion": "stretches Mo–F antisymmetrically"}, {"frequency_cm-1": 414, "symmetry": "Eu (⊥ c)", "relative_intensity": 100, "raman_active": false, "kinetic_energy": "F 62%, Mo 38%", "motion": "stretches Mo–F antisymmetrically"}, {"frequency_cm-1": 429, "symmetry": "Eg", "relative_intensity": null, "raman_active": true, "kinetic_energy": "F 65%, Mo 35%", "motion": "stretches Mo–F antisymmetrically"}, {"frequency_cm-1": 472, "symmetry": "A2g", "relative_intensity": null, "raman_active": false, "kinetic_energy": "F 71%, Mo 28%", "motion": "stretches Mo–F antisymmetrically"}, {"frequency_cm-1": 488, "symmetry": "A1g", "relative_intensity": null, "raman_active": true, "kinetic_energy": "F 100%", "motion": "stretches Mo–F symmetrically"}, {"frequency_cm-1": 489, "symmetry": "A1u", "relative_intensity": null, "raman_active": false, "kinetic_energy": "F 100%", "motion": "stretches Mo–F symmetrically"}]}}, "structure": {"cell": {"a": 6.246, "c": 9.881}, "sites": [["Sr", "2c", "1/3", "2/3", 0.25], ["In", "2b", 0, 0, 0], ["Mo", "2d", "2/3", "1/3", 0.25], ["F", "12i", 0.0427, 0.3918, 0.6403]], "relaxed_in": "r²SCAN+U (U = 2.7 eV on Mo)", "starting_structure": "a calculated one from the Alexandria database"}, "ground_state": {"method": "r²SCAN+U", "program": "dft", "energy_above_hull_meV_per_atom": 120, "magnetic_order": "ferromagnetic", "kind_of_order_is_decided_in_this_method": false}, "notes_on_the_results": {"notes": ["No line or strength counts as a value, since the structure is unstable.", "The Born charges, as means over directions and each element's atoms, are 2.53 for Sr, 1.78 for In, 3.29 for Mo and −1.27 for F. A line's dipole needn't follow from the mean Born charges, since their principal values run from −2.12 to −0.56 for F.", "An imaginary frequency means that in r²SCAN+U the crystal would distort along that vibration. Moving the atoms along the vibration at 27i cm⁻¹ would lower the space group to P31c.", "The remaining notes are on the crystal's structure and ground state.", "The lowest calculated mixture of competing phases rests on the fitted energy of Mo, with which that metal's compounds are usually off by 0.1 eV for each of its atoms, and seldom by over 0.3. Alloys and other metal-rich compounds of Mo are left out in r²SCAN+U, and one of them might lower the mixture.", "The magnetic order is undecided, since the lowest states are too close to rank with confidence.", "The gap depends on the order: in r²SCAN+U and on the same k-points, another state, with opposed spins and no net moment, has a gap that is 0.20 eV wider."]}, "run_times": {"this_property": ["r²SCAN+U finite-difference Γ-point phonons with their ground state (18 atoms, 48 k-points, spin-polarised): 78 s on 16 vCPUs (AMD EPYC).", "r²SCAN+U single point with Berry-phase polarisation (18 atoms, 48 k-points, spin-polarised): 22 s on 4 vCPUs (Intel Xeon).", "r²SCAN+U single point with Berry-phase polarisation, 9 runs (18 atoms, 48 k-points, spin-polarised): 10 to 33 s each on 16 vCPUs, summing to 3.3 min.", "HSE06 single point (18 atoms, 12 k-points, spin-polarised): 22 s on 16 vCPUs (Intel Xeon).", "HSE06 DFPT permittivity and Born charges with their ground state (18 atoms, 12 k-points, further k-points of its own for the field's response, spin-polarised): 2.7 min on 32 vCPUs (Intel Xeon).", "Together these used 2.8 vCPU-hours."]}}